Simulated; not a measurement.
{"formula": "Cu2PdTe6", "space_group": "P-31m", "property": "band gap", "method": {"name": "HSE06, without phonons or spin–orbit coupling, but for the values that name the coupling", "program": "dft", "known_error": "In our tests HSE06 closed several narrow gaps, of up to 0.3 eV, and an optical one of 0.75 eV. A zero can also be false where the real crystal has a lower symmetry."}, "notes": ["The calculation keeps the crystal's symmetry, so it could miss a gap that needs orbitals or charges to order, or atoms to pair."], "structure": {"cell": {"a": 6.927, "c": 5.125}, "sites": [["Cu", "2c", "1/3", "2/3", 0], ["Pd", "1a", 0, 0, 0], ["Te", "6k", 0.3338, 0, 0.2709]], "relaxed_in": "r²SCAN+rVV10", "starting_structure": "a calculated one from the Alexandria database"}, "values": {"band_gap_eV": 0.0, "band_gap_with_spin_orbit_eV": 0.0}, "ground_state": {"method": "r²SCAN+rVV10", "program": "dft", "energy_above_hull_meV_per_atom": 21, "band_gap_eV": 0.0, "band_gap_with_spin_orbit_eV": 0.0, "magnetic_order": "none"}, "notes_on_the_results": {"notes": ["When HSE06 is made self-consistent with spin–orbit coupling, there is still no gap."]}, "run_times": {"this_property": ["HSE06 single point with band energies (9 atoms, 96 k-points, bands at 7 k-points): 52 s on 16 vCPUs (AMD EPYC).", "HSE06 single point (9 atoms, 96 k-points): 26 s on 16 vCPUs (AMD EPYC).", "r²SCAN+SOC single point with band energies (9 atoms, 175 k-points, with a search for the band edges over many further k-points): 25 s on 16 vCPUs (AMD EPYC).", "HSE06+SOC single point with band energies (9 atoms, 96 k-points, bands at 3 k-points): 4.9 min on 32 vCPUs (AMD EPYC).", "r²SCAN single point, 2 runs (9 atoms): 8 s (80 k-points) and 23 s (490 k-points) on 4 vCPUs (AMD EPYC).", "r²SCAN single point with band energies (9 atoms, 288 k-points, bands at 157 k-points): 11 s on 16 vCPUs (AMD EPYC).", "Together these used 3.1 vCPU-hours."]}}